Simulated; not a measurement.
{"material": "Si₀.₇₅Ge₀.₂₅/Si₀.₅₉₃₇₅Ge₀.₂₈₁₂₅Sn₀.₁₂₅ on Si₀.₇₅Ge₀.₂₅(001)", "family": "junctions of silicon, germanium and tin", "design": {"substrate": "Si0.75Ge0.25", "face": "001", "first": "Si0.75Ge0.25", "second": "Si0.59375Ge0.28125Sn0.125"}, "junction": "Si₀.₇₅Ge₀.₂₅/Si₀.₅₉₃₇₅Ge₀.₂₈₁₂₅Sn₀.₁₂₅ on Si₀.₇₅Ge₀.₂₅(001)", "substrate": "Si0.75Ge0.25", "face": "001", "method": "VASP. Each layer is strained to the substrate's lattice and relaxed in r²SCAN+rVV10. Its band edges are HSE06's, plus the shift that spin–orbit coupling gives the valence edge in r²SCAN. A superlattice of the two, relaxed in r²SCAN, lines them up. An alloy's conduction edge is the centre of its lowest unfolded valley. Its valence edge comes from the centre of its cell's three top levels, split again by the standard three-band formula, with its parents' calculated splitting under this strain and the cell's own strength of spin–orbit coupling.", "check_against_measurements": {"summary": "Against 19 measured junctions on (001), the barrier for holes missed by 0.10 eV on average, which passed narrowly. Most were measured by only one laboratory each, 17 have pure silicon as one side, and only three differ in tin, by up to 10%. The four barriers for electrons all join silicon to alloys with at most 35% germanium, so those in germanium-rich or tin alloys are unchecked, as are junctions of germanium with its tin alloys, the (110) face and the gaps.", "properties": {"barrier for holes": {"bar": "met", "least_change_taken_as_resolved": "0.2 eV"}, "barrier for electrons": {"bar": "missed, with only four measured junctions against the six needed, though those were 0.05 eV off on average", "least_change_taken_as_resolved": "0.2 eV"}}}, "limits": "The atoms are at rest and the interfaces abrupt. Each layer is taken as coherent and uniform, whether or not it could be grown so. This method's gaps are mostly too small, by up to about 0.3 eV in cubic III–V compounds, 0.5 in cubic II–VI ones and 0.9 in ZnO, so it can close a narrow gap that is really open. Against the centre of the top levels in cells of 256 atoms, in r²SCAN without spin–orbit coupling, an alloy's valence edge was mostly within 0.04 eV, but up to 0.12 too low in alloys of very unlike anions, whose highest, partly localised level lay up to 0.18 above it. The small cell also mixes the valleys, so the conduction edge can lie 0.3 eV above the cell's lowest level, and is then uncertain by about 0.1.", "definition": "A barrier is the step in energy that a carrier meets in passing from the first layer into the second, as the mean of the superlattice's two interfaces. For electrons it is the second layer's conduction edge less the first's, and for holes the first layer's valence edge less the second's.", "barriers_eV": {"HSE06": {"electrons": 0.022, "holes": -0.406}, "HSE06 with spin–orbit coupling": {"electrons": 0.022, "holes": -0.447}}, "alignment_as_calculated": "of type II, with electrons in the first layer and holes in the second, whose edges lie 0.57 eV apart, though its smaller barrier is near enough to zero for the method's error to change the type", "first_layer": {"material": "Si0.75Ge0.25", "cell": "one special quasirandom structure of 32 atoms", "unstrained_a_by_Vegards_law_A": 5.486, "mean_strain_in_plane_percent": 0.0, "strain_along_growth_axis_percent": -0.18, "mean_tensile_stress_in_plane_GPa": 0.2, "mean_bond_lengths_A": {"Ge–Ge": 2.429, "Si–Ge": 2.39, "Si–Si": 2.358}, "band_gap_eV": {"HSE06": 1.059, "HSE06 with spin–orbit coupling": 1.02}, "HSE06_valleys_above_conduction_edge_eV": {"Δ": [0.03, 0.04, 0.0], "X": [0.12, 0.16, 0.09], "L": [0.78, 0.79, 0.78, 0.79], "Γ": [2.09]}, "splitting_of_top_two_valence_bands_from_its_parents_under_this_strain_eV": 0.0, "small_cells_own_highest_level_above_the_valence_edge_eV": 0.005, "structure_before_relaxing": {"cell_A": [[7.758, 0.0, 0.0], [0.0, 7.758, 0.0], [0.0, 0.0, 10.972]], "symbols": ["Si", "Si", "Si", "Ge", "Ge", "Si", "Si", "Si", "Si", "Si", "Si", "Si", "Ge", "Si", "Ge", "Si", "Si", "Si", "Si", "Si", "Ge", "Si", "Si", "Si", "Si", "Ge", "Ge", "Si", "Si", "Ge", "Si", "Si"], "positions_A": [[0.0, 0.0, 0.686], [1.94, 0.0, 2.057], [1.94, 1.94, 3.429], [0.0, 1.94, 4.8], [0.0, 0.0, 6.172], [1.94, 0.0, 7.543], [1.94, 1.94, 8.915], [0.0, 1.94, 10.286], [0.0, 3.879, 0.686], [1.94, 3.879, 2.057], [1.94, 5.819, 3.429], [0.0, 5.819, 4.8], [0.0, 3.879, 6.172], [1.94, 3.879, 7.543], [1.94, 5.819, 8.915], [0.0, 5.819, 10.286], [3.879, 0.0, 0.686], [5.819, 0.0, 2.057], [5.819, 1.94, 3.429], [3.879, 1.94, 4.8], [3.879, 0.0, 6.172], [5.819, 0.0, 7.543], [5.819, 1.94, 8.915], [3.879, 1.94, 10.286], [3.879, 3.879, 0.686], [5.819, 3.879, 2.057], [5.819, 5.819, 3.429], [3.879, 5.819, 4.8], [3.879, 3.879, 6.172], [5.819, 3.879, 7.543], [5.819, 5.819, 8.915], [3.879, 5.819, 10.286]]}, "structure_after_relaxing": {"cell_A": [[7.758, 0.0, 0.0], [0.0, 7.758, 0.0], [0.0, 0.0, 10.953]], "symbols": ["Si", "Si", "Si", "Ge", "Ge", "Si", "Si", "Si", "Si", "Si", "Si", "Si", "Ge", "Si", "Ge", "Si", "Si", "Si", "Si", "Si", "Ge", "Si", "Si", "Si", "Si", "Ge", "Ge", "Si", "Si", "Ge", "Si", "Si"], "positions_A": [[0.004, 0.008, 0.691], [1.947, -0.003, 2.044], [1.967, 1.939, 3.381], [0.002, 1.931, 4.744], [0.004, -0.018, 6.189], [1.944, 0.024, 7.559], [1.944, 1.939, 8.907], [0.011, 1.937, 10.267], [0.024, 3.873, 0.664], [1.943, 3.882, 2.037], [1.944, 5.82, 3.403], [0.031, 5.826, 4.774], [0.025, 3.896, 6.16], [1.967, 3.855, 7.538], [1.947, 5.819, 8.914], [-0.016, 5.822, 10.293], [3.875, 0.003, 0.685], [5.811, 0.023, 2.03], [5.79, 1.919, 3.407], [3.874, 1.955, 4.767], [3.875, 0.006, 6.167], [5.814, -0.003, 7.576], [5.816, 1.92, 8.933], [3.87, 1.933, 10.272], [3.856, 3.877, 0.659], [5.816, 3.854, 2.023], [5.815, 5.84, 3.431], [3.848, 5.802, 4.793], [3.855, 3.872, 6.14], [5.789, 3.883, 7.554], [5.812, 5.839, 8.94], [3.896, 5.826, 10.298]]}}, "second_layer": {"material": "Si0.59375Ge0.28125Sn0.125", "cell": "one special quasirandom structure of 32 atoms", "unstrained_a_by_Vegards_law_A": 5.631, "mean_strain_in_plane_percent": -2.58, "strain_along_growth_axis_percent": 1.74, "mean_tensile_stress_in_plane_GPa": -4.0, "mean_bond_lengths_A": {"Ge–Ge": 2.447, "Ge–Sn": 2.556, "Si–Ge": 2.384, "Si–Si": 2.35, "Si–Sn": 2.52, "Sn–Sn": 2.688}, "band_gap_eV": {"HSE06": 0.675, "HSE06 with spin–orbit coupling": 0.594}, "HSE06_valleys_above_conduction_edge_eV": {"Δ": [0.0, 0.01, 0.28], "X": [0.08, 0.09, 0.34], "L": [0.62, 0.58, 0.62, 0.62], "Γ": [1.68]}, "splitting_of_top_two_valence_bands_from_its_parents_under_this_strain_eV": 0.121, "small_cells_own_highest_level_above_the_valence_edge_eV": 0.056, "structure_before_relaxing": {"cell_A": [[7.758, 0.0, 0.0], [0.0, 7.758, 0.0], [0.0, 0.0, 11.542]], "symbols": ["Si", "Si", "Si", "Sn", "Si", "Ge", "Sn", "Sn", "Ge", "Si", "Si", "Si", "Si", "Si", "Si", "Ge", "Si", "Si", "Ge", "Si", "Si", "Ge", "Si", "Ge", "Sn", "Si", "Si", "Si", "Ge", "Ge", "Ge", "Si"], "positions_A": [[0.0, 0.0, 0.721], [1.94, 0.0, 2.164], [1.94, 1.94, 3.607], [0.0, 1.94, 5.049], [0.0, 0.0, 6.492], [1.94, 0.0, 7.935], [1.94, 1.94, 9.378], [0.0, 1.94, 10.82], [0.0, 3.879, 0.721], [1.94, 3.879, 2.164], [1.94, 5.819, 3.607], [0.0, 5.819, 5.049], [0.0, 3.879, 6.492], [1.94, 3.879, 7.935], [1.94, 5.819, 9.378], [0.0, 5.819, 10.82], [3.879, 0.0, 0.721], [5.819, 0.0, 2.164], [5.819, 1.94, 3.607], [3.879, 1.94, 5.049], [3.879, 0.0, 6.492], [5.819, 0.0, 7.935], [5.819, 1.94, 9.378], [3.879, 1.94, 10.82], [3.879, 3.879, 0.721], [5.819, 3.879, 2.164], [5.819, 5.819, 3.607], [3.879, 5.819, 5.049], [3.879, 3.879, 6.492], [5.819, 3.879, 7.935], [5.819, 5.819, 9.378], [3.879, 5.819, 10.82]]}, "structure_after_relaxing": {"cell_A": [[7.758, 0.0, 0.0], [0.0, 7.758, 0.0], [0.0, 0.0, 11.458]], "symbols": ["Si", "Si", "Si", "Sn", "Si", "Ge", "Sn", "Sn", "Ge", "Si", "Si", "Si", "Si", "Si", "Si", "Ge", "Si", "Si", "Ge", "Si", "Si", "Ge", "Si", "Ge", "Sn", "Si", "Si", "Si", "Ge", "Ge", "Ge", "Si"], "positions_A": [[0.004, -0.108, 0.874], [1.979, -0.044, 2.163], [2.035, 1.907, 3.507], [0.03, 1.935, 5.046], [-0.023, -0.136, 6.463], [1.955, -0.156, 7.731], [1.993, 1.944, 9.17], [-0.096, 1.926, 10.863], [0.0, 3.996, 0.897], [1.905, 3.909, 2.297], [1.943, 5.843, 3.64], [-0.02, 5.836, 4.999], [0.003, 4.028, 6.492], [1.948, 4.045, 7.789], [1.962, 5.829, 9.298], [0.038, 5.851, 10.771], [3.889, -0.076, 0.732], [5.791, -0.092, 2.154], [5.726, 1.908, 3.507], [3.849, 1.916, 4.981], [3.887, -0.028, 6.34], [5.792, -0.016, 7.815], [5.766, 1.911, 9.211], [3.985, 1.811, 10.744], [3.886, 3.93, 0.726], [5.86, 3.951, 2.285], [5.816, 5.838, 3.635], [3.896, 5.85, 4.959], [3.864, 3.919, 6.356], [5.799, 3.896, 7.874], [5.794, 5.848, 9.34], [3.841, 5.928, 10.665]]}}, "superlattice_before_relaxing": {"cell_A": [[7.758, 0.0, 0.0], [0.0, 7.758, 0.0], [0.0, 0.0, 33.616]], "symbols": ["Si", "Si", "Si", "Ge", "Ge", "Si", "Si", "Si", "Si", "Si", "Si", "Si", "Ge", "Si", "Ge", "Si", "Si", "Si", "Si", "Si", "Ge", "Si", "Si", "Si", "Si", "Ge", "Ge", "Si", "Si", "Ge", "Si", "Si", "Si", "Si", "Si", "Ge", "Si", "Si", "Si", "Si", "Si", "Si", "Si", "Si", "Si", "Ge", "Ge", "Si", "Si", "Si", "Si", "Sn", "Si", "Ge", "Sn", "Sn", "Ge", "Si", "Si", "Si", "Si", "Si", "Si", "Ge", "Si", "Si", "Ge", "Si", "Si", "Ge", "Si", "Ge", "Sn", "Si", "Si", "Si", "Ge", "Ge", "Ge", "Si", "Si", "Si", "Si", "Sn", "Ge", "Si", "Si", "Si", "Si", "Si", "Ge", "Si", "Sn", "Si", "Si", "Si"], "positions_A": [[0.004, 0.008, 0.691], [1.947, 7.756, 2.044], [1.967, 1.939, 3.381], [0.002, 1.931, 4.744], [0.004, 7.74, 6.189], [1.944, 0.024, 7.559], [1.944, 1.939, 8.907], [0.011, 1.937, 10.267], [0.024, 3.873, 0.664], [1.943, 3.882, 2.037], [1.944, 5.82, 3.403], [0.031, 5.826, 4.774], [0.025, 3.896, 6.16], [1.967, 3.855, 7.538], [1.947, 5.819, 8.914], [7.742, 5.822, 10.293], [3.875, 0.003, 0.685], [5.811, 0.023, 2.03], [5.79, 1.919, 3.407], [3.874, 1.955, 4.767], [3.875, 0.006, 6.167], [5.814, 7.755, 7.576], [5.816, 1.92, 8.933], [3.87, 1.933, 10.272], [3.856, 3.877, 0.659], [5.816, 3.854, 2.023], [5.815, 5.84, 3.431], [3.848, 5.802, 4.793], [3.855, 3.872, 6.14], [5.789, 3.883, 7.554], [5.812, 5.839, 8.94], [3.896, 5.826, 10.298], [0.004, 0.008, 11.643], [1.947, 7.756, 12.996], [1.967, 1.939, 14.334], [0.002, 1.931, 15.697], [0.024, 3.873, 11.617], [1.943, 3.882, 12.99], [1.944, 5.82, 14.356], [0.031, 5.826, 15.727], [3.875, 0.003, 11.638], [5.811, 0.023, 12.983], [5.79, 1.919, 14.359], [3.874, 1.955, 15.719], [3.856, 3.877, 11.612], [5.816, 3.854, 12.975], [5.815, 5.84, 14.383], [3.848, 5.802, 15.746], [0.004, 7.651, 17.303], [1.979, 7.715, 18.592], [2.035, 1.907, 19.936], [0.03, 1.935, 21.475], [7.736, 7.622, 22.892], [1.955, 7.603, 24.16], [1.993, 1.944, 25.599], [7.663, 1.926, 27.291], [0.0, 3.996, 17.325], [1.905, 3.909, 18.726], [1.943, 5.843, 20.068], [7.738, 5.836, 21.428], [0.003, 4.028, 22.921], [1.948, 4.045, 24.217], [1.962, 5.829, 25.727], [0.038, 5.851, 27.2], [3.889, 7.683, 17.161], [5.791, 7.666, 18.583], [5.726, 1.908, 19.936], [3.849, 1.916, 21.41], [3.887, 7.73, 22.769], [5.792, 7.742, 24.243], [5.766, 1.911, 25.64], [3.985, 1.811, 27.173], [3.886, 3.93, 17.155], [5.86, 3.951, 18.714], [5.816, 5.838, 20.064], [3.896, 5.85, 21.387], [3.864, 3.919, 22.785], [5.799, 3.896, 24.303], [5.794, 5.848, 25.769], [3.841, 5.928, 27.094], [0.004, 7.651, 28.761], [1.979, 7.715, 30.05], [2.035, 1.907, 31.394], [0.03, 1.935, 32.933], [0.0, 3.996, 28.783], [1.905, 3.909, 30.184], [1.943, 5.843, 31.526], [7.738, 5.836, 32.886], [3.889, 7.683, 28.619], [5.791, 7.666, 30.041], [5.726, 1.908, 31.394], [3.849, 1.916, 32.868], [3.886, 3.93, 28.613], [5.86, 3.951, 30.172], [5.816, 5.838, 31.522], [3.896, 5.85, 32.845]]}, "superlattice_after_relaxing": {"cell_A": [[7.758, 0.0, 0.0], [0.0, 7.758, 0.0], [0.0, 0.0, 33.616]], "symbols": ["Si", "Si", "Si", "Ge", "Ge", "Si", "Si", "Si", "Si", "Si", "Si", "Si", "Ge", "Si", "Ge", "Si", "Si", "Si", "Si", "Si", "Ge", "Si", "Si", "Si", "Si", "Ge", "Ge", "Si", "Si", "Ge", "Si", "Si", "Si", "Si", "Si", "Ge", "Si", "Si", "Si", "Si", "Si", "Si", "Si", "Si", "Si", "Ge", "Ge", "Si", "Si", "Si", "Si", "Sn", "Si", "Ge", "Sn", "Sn", "Ge", "Si", "Si", "Si", "Si", "Si", "Si", "Ge", "Si", "Si", "Ge", "Si", "Si", "Ge", "Si", "Ge", "Sn", "Si", "Si", "Si", "Ge", "Ge", "Ge", "Si", "Si", "Si", "Si", "Sn", "Ge", "Si", "Si", "Si", "Si", "Si", "Ge", "Si", "Sn", "Si", "Si", "Si"], "positions_A": [[0.007, -0.117, 0.796], [1.979, 7.734, 2.066], [1.97, 1.941, 3.371], [-0.001, 1.931, 4.734], [0.001, 7.739, 6.195], [1.941, 0.029, 7.58], [1.945, 1.945, 8.932], [0.009, 1.953, 10.28], [0.038, 3.988, 0.696], [1.965, 3.901, 2.038], [1.978, 5.814, 3.436], [0.028, 5.824, 4.769], [0.023, 3.895, 6.165], [1.967, 3.848, 7.55], [1.951, 5.812, 8.932], [7.741, 5.808, 10.308], [3.866, 0.002, 0.634], [5.776, -0.004, 2.038], [5.786, 1.923, 3.379], [3.878, 1.958, 4.761], [3.877, 0.019, 6.19], [5.816, 7.759, 7.601], [5.814, 1.925, 8.958], [3.87, 1.937, 10.308], [3.84, 3.872, 0.593], [5.794, 3.876, 1.996], [5.776, 5.831, 3.457], [3.846, 5.796, 4.851], [3.855, 3.857, 6.161], [5.787, 3.878, 7.57], [5.807, 5.833, 8.961], [3.897, 5.823, 10.335], [0.004, 0.013, 11.615], [1.908, 7.761, 12.994], [1.944, 1.912, 14.371], [0.013, 1.91, 15.807], [0.021, 3.869, 11.661], [1.938, 3.879, 13.044], [1.908, 5.848, 14.372], [0.039, 5.85, 15.827], [3.874, 0.006, 11.676], [5.849, 0.031, 12.98], [5.816, 1.885, 14.41], [3.868, 1.812, 15.716], [3.857, 3.876, 11.665], [5.819, 3.848, 13.043], [5.856, 5.876, 14.406], [3.845, 5.948, 15.676], [0.019, 7.739, 17.228], [1.957, 7.737, 18.586], [2.033, 1.916, 19.934], [0.032, 1.939, 21.473], [7.733, 7.617, 22.874], [1.96, 7.599, 24.137], [1.993, 1.948, 25.581], [7.661, 1.924, 27.285], [0.018, 3.902, 17.236], [1.885, 3.901, 18.706], [1.921, 5.846, 20.035], [7.726, 5.839, 21.397], [0.001, 4.037, 22.902], [1.951, 4.052, 24.193], [1.964, 5.828, 25.711], [0.039, 5.848, 27.186], [3.862, 7.73, 17.168], [5.805, 7.721, 18.535], [5.731, 1.918, 19.935], [3.85, 1.92, 21.397], [3.892, 7.722, 22.734], [5.79, 7.739, 24.225], [5.766, 1.91, 25.623], [3.988, 1.814, 27.164], [3.866, 3.908, 17.142], [5.879, 3.916, 18.653], [5.836, 5.842, 19.977], [3.906, 5.851, 21.322], [3.869, 3.931, 22.754], [5.8, 3.897, 24.284], [5.795, 5.845, 25.752], [3.843, 5.921, 27.077], [0.0, 7.641, 28.755], [1.989, 7.708, 30.027], [2.04, 1.894, 31.367], [0.03, 1.892, 32.892], [-0.003, 3.999, 28.78], [1.903, 3.91, 30.179], [1.952, 5.85, 31.517], [7.776, 5.858, 32.908], [3.894, 7.674, 28.599], [5.784, 7.649, 30.04], [5.719, 1.899, 31.37], [3.847, 1.922, 32.846], [3.892, 3.934, 28.615], [5.863, 3.968, 30.189], [5.814, 5.847, 31.572], [3.866, 5.83, 32.894]]}, "run_times": ["r²SCAN+rVV10 relaxation of a strained layer in VASP, 2 runs (32 atoms): 1,095 to 1,436 s each on 16 vCPUs (AMD EPYC, Intel Xeon).", "r²SCAN and HSE06 levels of a strained layer in VASP, 2 runs (32 atoms): 1,542 to 1,850 s each on 16 vCPUs (AMD EPYC).", "r²SCAN levels of a strained layer, without and with spin–orbit coupling, in VASP, 2 runs (32 atoms): 342 to 477 s each on 16 vCPUs (AMD EPYC, Intel Xeon).", "r²SCAN relaxation of the superlattice in VASP (96 atoms): 702 s on 60 vCPUs (AMD EPYC)."]}